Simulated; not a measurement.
{"material": "amorphous Ta₀.₉Al₀.₁O₂.₄ on Ge", "family": "amorphous insulators on silicon, germanium and other cubic channels", "design": {"channel": "Ge", "host": "Ta", "guest": "Al", "share": 0.1, "nitrogen": 0}, "what": "one cell of amorphous Ta₀.₉Al₀.₁O₂.₄", "formula": "Al3Ta27O72", "method": "Quenched from the melt with the learned potential PET-MAD, which also gave the vibrations, and relaxed with its cell in r²SCAN (our DFT code). The gap with vibrations is from one snapshot, so its difference from the gap at rest is noisy. A gap is at Γ. It passes over one filled level for every 20 anions, and up to as many empty ones that are spread over fewer than ten atoms. The optical permittivity is from r²SCAN in VASP.", "check_against_measurements": {"summary": "This method failed its check, against internal photoemission from one group on 12 channels and photoemission from seven groups on silicon. Between channels, a change in the insulator's conduction edge over the channel's valence edge was 0.68 eV off (root mean square), where 0.5 was allowed and predicting no change gives 0.70. A change of insulator was 0.69 eV off for electrons, against 0.64, and 0.87 for holes, against 0.92. Without silica, both were about twice as far off as predicting no change. Against internal photoemission, the conduction edges of insulators other than silica lay 0.5 eV too low on silicon, on average, and 0.5 eV too high on germanium. Barriers for holes were 0.7 eV too high on average, and Al₂O₃'s and HfO₂'s on silicon 0.9 to 2.3 eV too high. Nine of the alloy channels weren't compared, SiGe among them. The channel's gap, which the barrier for electrons subtracts, is unchecked, as are the density, the permittivity and the bonds.", "properties": {}}, "caveats": ["By our own rule, a cell is partly crystallised if its cations' strongest Bragg peak is over half a perfect crystal's. Glassy ones have 0.15 to 0.4 of it, and some lie between.", "The hybrid's gaps of these glasses can miss those of real films by about 2 eV either way. Silica's is 9.9 eV against a measured 8.9 (Afanas'ev and Stesmans, 2000)."], "quench_ps": 13.8, "partly_crystallised": false, "density_g_cm3": 6.465, "optical_permittivity_zz": 3.803, "gap_ev": {"r2scan": 4.219, "hse06": 5.291, "dielectric_dependent_pbe0": 6.179, "dielectric_dependent_pbe0_with_vibrations": 5.862}, "cations": {"Al": {"anions_around": 4.0, "median_bond_angstrom": 1.754}, "Ta": {"anions_around": 5.481, "median_bond_angstrom": 1.946}}, "largest_force_left_ev_angstrom": 0.036, "structure_from_learned_potential": {"lattice_angstrom": [[11.547, 0.0, 0.0], [0.0, 11.547, 0.0], [0.0, 0.0, 11.547]], "sites_fractional": [["Al", 0.1837, 0.0773, 0.2598], ["Ta", 0.0684, 0.1238, 0.9161], ["O", 0.2128, 0.8267, 0.9151], ["O", 0.2313, 0.2129, 0.2246], ["Ta", 0.9775, 0.9493, 0.4434], ["O", 0.9921, 0.197, 0.5208], ["O", 0.4577, 0.3297, 0.6099], ["Ta", 0.7071, 0.0823, 0.2671], ["O", 0.3313, 0.4674, 0.7472], ["O", 0.1514, 0.9849, 0.138], ["Al", 0.9525, 0.2133, 0.6672], ["O", 0.8292, 0.3504, 0.4349], ["O", 0.6256, 0.9519, 0.3412], ["O", 0.0153, 0.9785, 0.8553], ["Ta", 0.4907, 0.4689, 0.6828], ["Ta", 0.0738, 0.5569, 0.0281], ["O", 0.9624, 0.7669, 0.7208], ["O", 0.4004, 0.6552, 0.8988], ["O", 0.7307, 0.7635, 0.706], ["O", 0.644, 0.4786, 0.0331], ["Ta", 0.6065, 0.8899, 0.4885], ["O", 0.8225, 0.2047, 0.2254], ["O", 0.425, 0.0831, 0.5054], ["O", 0.4473, 0.8533, 0.5155], ["O", 0.0003, 0.6347, 0.175], ["O", 0.3909, 0.9489, 0.9058], ["O", 0.5517, 0.4822, 0.8393], ["O", 0.4674, 0.608, 0.1213], ["Ta", 0.6633, 0.836, 0.8306], ["O", 0.7148, 0.7712, 0.4873], ["Ta", 0.9213, 0.2205, 0.3756], ["Ta", 0.9743, 0.8186, 0.8783], ["O", 0.6183, 0.1125, 0.1303], ["Ta", 0.6814, 0.1253, 0.7211], ["Ta", 0.2754, 0.9253, 0.0385], ["O", 0.9901, 0.8504, 0.0498], ["O", 0.1359, 0.4549, 0.9014], ["O", 0.2031, 0.3482, 0.4154], ["O", 0.3719, 0.0387, 0.126], ["Ta", 0.2897, 0.962, 0.5146], ["Ta", 0.041, 0.6809, 0.3219], ["O", 0.6592, 0.2178, 0.5828], ["O", 0.6657, 0.2593, 0.8167], ["O", 0.0164, 0.6631, 0.9252], ["Ta", 0.5391, 0.5934, 0.9785], ["O", 0.0811, 0.2569, 0.0179], ["O", 0.7989, 0.4879, 0.8325], ["O", 0.9558, 0.098, 0.0522], ["O", 0.2999, 0.4893, 0.2459], ["O", 0.1118, 0.9839, 0.5207], ["Ta", 0.9444, 0.281, 0.1071], ["O", 0.8777, 0.9225, 0.5687], ["Ta", 0.8011, 0.4365, 0.5729], ["Ta", 0.7152, 0.3887, 0.9094], ["O", 0.2161, 0.6056, 0.0806], ["O", 0.5098, 0.8198, 0.7706], ["Ta", 0.3537, 0.7881, 0.8199], ["O", 0.6175, 0.1773, 0.3658], ["O", 0.6503, 0.9907, 0.5998], ["Ta", 0.3298, 0.6488, 0.2079], ["O", 0.0459, 0.544, 0.4081], ["O", 0.8162, 0.2976, 0.0039], ["O", 0.6494, 0.4551, 0.6202], ["O", 0.2803, 0.2361, 0.7734], ["O", 0.8873, 0.3505, 0.6701], ["O", 0.1914, 0.7093, 0.2906], ["O", 0.6691, 0.9963, 0.8356], ["Ta", 0.5159, 0.2127, 0.4972], ["O", 0.6233, 0.7271, 0.9563], ["Ta", 0.4672, 0.163, 0.091], ["O", 0.8202, 0.828, 0.9024], ["O", 0.8067, 0.9664, 0.1849], ["O", 0.257, 0.5639, 0.5098], ["O", 0.8411, 0.0664, 0.3972], ["O", 0.9957, 0.8602, 0.2919], ["O", 0.3015, 0.7321, 0.6841], ["O", 0.8418, 0.1221, 0.7138], ["O", 0.3328, 0.8039, 0.125], ["O", 0.0544, 0.2186, 0.7827], ["O", 0.0326, 0.0741, 0.3069], ["Ta", 0.199, 0.3802, 0.7707], ["Ta", 0.9646, 0.9612, 0.1563], ["Al", 0.1459, 0.463, 0.4921], ["O", 0.4445, 0.1826, 0.9362], ["O", 0.2958, 0.9957, 0.6852], ["O", 0.4391, 0.3112, 0.39], ["O", 0.9707, 0.4395, 0.0817], ["O", 0.8587, 0.5872, 0.5666], ["O", 0.0081, 0.3015, 0.2643], ["O", 0.4993, 0.1155, 0.725], ["Ta", 0.3098, 0.3354, 0.2951], ["Ta", 0.8573, 0.7556, 0.5932], ["O", 0.2196, 0.0754, 0.9307], ["O", 0.4756, 0.6057, 0.5988], ["Ta", 0.3654, 0.0954, 0.8032], ["O", 0.241, 0.8094, 0.4897], ["Ta", 0.3522, 0.6879, 0.514], ["O", 0.2697, 0.0136, 0.3638], ["O", 0.4051, 0.6776, 0.3544], ["O", 0.431, 0.2994, 0.1604], ["O", 0.9764, 0.7669, 0.4667], ["O", 0.1199, 0.4125, 0.6356]]}, "structure_after_r2scan": {"lattice_angstrom": [[11.984, 0.246, 0.211], [0.246, 11.546, -0.085], [0.211, -0.085, 11.367]], "sites_fractional": [["Al", 0.1773, 0.0804, 0.2665], ["Ta", 0.0666, 0.1091, 0.901], ["O", 0.2318, 0.8266, 0.9171], ["O", 0.2139, 0.2137, 0.2131], ["Ta", 0.987, 0.9669, 0.462], ["O", 0.97, 0.148, 0.5112], ["O", 0.4672, 0.3396, 0.5906], ["Ta", 0.7098, 0.0824, 0.2601], ["O", 0.3587, 0.4698, 0.7565], ["O", 0.16, 0.9751, 0.1511], ["Al", 0.9473, 0.1946, 0.6592], ["O", 0.8359, 0.3496, 0.4525], ["O", 0.6341, 0.9594, 0.3421], ["O", 0.9961, 0.9672, 0.8684], ["Ta", 0.5091, 0.4705, 0.6686], ["Ta", 0.0678, 0.5618, 0.0397], ["O", 0.9488, 0.7677, 0.7327], ["O", 0.4109, 0.6616, 0.8843], ["O", 0.7332, 0.7699, 0.719], ["O", 0.6602, 0.4974, 0.0177], ["Ta", 0.6058, 0.8983, 0.4924], ["O", 0.8132, 0.2143, 0.2198], ["O", 0.4556, 0.0561, 0.4966], ["O", 0.4578, 0.8423, 0.5088], ["O", 0.0013, 0.6362, 0.1901], ["O", 0.3924, 0.9539, 0.9029], ["O", 0.566, 0.491, 0.83], ["O", 0.452, 0.5825, 0.1053], ["Ta", 0.6542, 0.845, 0.8396], ["O", 0.7212, 0.7856, 0.4936], ["Ta", 0.9047, 0.2224, 0.3686], ["Ta", 0.9492, 0.8146, 0.8935], ["O", 0.618, 0.1069, 0.1233], ["Ta", 0.669, 0.1286, 0.7241], ["Ta", 0.282, 0.9221, 0.0445], ["O", 0.9998, 0.8477, 0.0587], ["O", 0.1525, 0.4649, 0.9159], ["O", 0.1835, 0.3493, 0.4176], ["O", 0.377, 0.0314, 0.1294], ["Ta", 0.3074, 0.9617, 0.5114], ["Ta", 0.0456, 0.6882, 0.3361], ["O", 0.6475, 0.2076, 0.5817], ["O", 0.6402, 0.2629, 0.8323], ["O", 0.9995, 0.6575, 0.9341], ["Ta", 0.5382, 0.5997, 0.97], ["O", 0.0401, 0.2641, 0.9608], ["O", 0.797, 0.4584, 0.7842], ["O", 0.978, 0.1036, 0.0691], ["O", 0.2929, 0.4807, 0.2467], ["O", 0.1209, 0.9702, 0.5269], ["Ta", 0.9364, 0.2816, 0.0933], ["O", 0.8774, 0.9355, 0.5812], ["Ta", 0.8208, 0.4439, 0.6037], ["Ta", 0.7122, 0.3894, 0.897], ["O", 0.2067, 0.6118, 0.0841], ["O", 0.5156, 0.8263, 0.7644], ["Ta", 0.3624, 0.7955, 0.8095], ["O", 0.6107, 0.1912, 0.3533], ["O", 0.6492, 0.9867, 0.615], ["Ta", 0.3216, 0.6383, 0.2004], ["O", 0.0552, 0.5553, 0.4252], ["O", 0.8085, 0.3056, 0.9971], ["O", 0.6619, 0.4464, 0.6124], ["O", 0.2707, 0.2412, 0.7825], ["O", 0.9358, 0.3446, 0.6505], ["O", 0.1901, 0.7095, 0.2944], ["O", 0.6567, 0.0059, 0.8462], ["Ta", 0.5147, 0.2034, 0.4877], ["O", 0.6049, 0.7417, 0.9657], ["Ta", 0.468, 0.1532, 0.0936], ["O", 0.8013, 0.8314, 0.9262], ["O", 0.8161, 0.9732, 0.1736], ["O", 0.268, 0.5637, 0.5042], ["O", 0.8238, 0.0757, 0.385], ["O", 0.9943, 0.8684, 0.3071], ["O", 0.3123, 0.7381, 0.6731], ["O", 0.8222, 0.1447, 0.7221], ["O", 0.3374, 0.7959, 0.1254], ["O", 0.0573, 0.1546, 0.7474], ["O", 0.0307, 0.0747, 0.3106], ["Ta", 0.2254, 0.4003, 0.7812], ["Ta", 0.9716, 0.9625, 0.1669], ["Al", 0.1542, 0.4733, 0.5025], ["O", 0.4314, 0.1805, 0.9413], ["O", 0.3054, 0.9982, 0.6803], ["O", 0.3981, 0.27, 0.3978], ["O", 0.9735, 0.4393, 0.0818], ["O", 0.8599, 0.595, 0.5766], ["O", 0.9947, 0.2937, 0.2527], ["O", 0.4891, 0.1268, 0.7238], ["Ta", 0.2903, 0.3251, 0.2951], ["Ta", 0.8566, 0.7683, 0.5978], ["O", 0.2135, 0.0691, 0.9316], ["O", 0.4857, 0.6023, 0.5812], ["Ta", 0.3618, 0.1004, 0.8076], ["O", 0.2621, 0.8152, 0.472], ["Ta", 0.3614, 0.6833, 0.5025], ["O", 0.2682, 0.0427, 0.3779], ["O", 0.406, 0.6665, 0.3394], ["O", 0.4239, 0.2856, 0.1714], ["O", 0.9829, 0.7729, 0.4837], ["O", 0.145, 0.4358, 0.6526]]}, "run_times": ["r²SCAN and HSE06 on the channel's crystal in our DFT code (8 atoms): 44 s on 16 vCPUs (Intel Xeon).", "melt, quench and vibrations of the glass with PET-MAD, 6 runs (102 atoms): 797 to 1,451 s each on 4 vCPUs (AMD EPYC, Intel Xeon).", "r²SCAN relaxation of the glass in our DFT code, 6 runs (102 atoms): 92 to 294 s each on 16 vCPUs (AMD EPYC).", "levels of the glass in our DFT code, once with HSE06 and twice with dielectric-dependent PBE0, 6 runs (102 atoms): 207 to 438 s each on 16 vCPUs (AMD EPYC, Intel Xeon).", "melt and quench of the insulator on the channel with PET-MAD, 10 runs (226 atoms): 741 to 2,084 s each on 16 vCPUs (AMD EPYC, Intel Xeon).", "r²SCAN relaxation of the stack in our DFT code, 10 runs (226 atoms): 244 to 686 s each on 16 vCPUs (AMD EPYC, Intel Xeon)."]}